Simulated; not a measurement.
{"material": "amorphous Zr₄₂Ti₃₄Hf₂₄", "family": "amorphous metals", "design": {"base": "Zr", "second": "Hf", "second_percent": 24, "third": "Ti", "third_percent": 34, "fourth": null, "fourth_percent": 0}, "nominal_atomic_percent": {"Hf": 24.0, "Ti": 34.0, "Zr": 42.0}, "method": "One cell of this glass, which learned potentials quenched from the melt and DFT then relaxed. One cell's values scatter about the glass's. So fast a quench leaves more disorder than a real glass has, and the composition may really crystallise or unmix. VASP then calculated the cells in r²SCAN at one k-point, without spin. A cell counts as relaxed if no force is over 0.15 eV/Å. For the moduli, our DFT code relaxed the atoms of this cell further, to a tolerance of 0.01 eV/Å, in r²SCAN at one k-point, at VASP's volume and with spin treated as in VASP. No atom moved by more than 0.10 Å. Our DFT code then relaxed the atoms again under each of six strains, at ±1%. A cell gives no moduli if an atom then moves by over 0.15 Å. One k-point is coarse for a metal, so a finer mesh could move the moduli either way. The moduli are Voigt's averages, an upper bound. Neighbours are counted within the mean of their solid-angle shells, and their means are over the atoms. The mean bond length averages each kind of bond's median. The formation energy is from the elements' crystals and molecules, whose runs had their own cutoff and k-meshes, with no correction.", "check_against_measurements": {"summary": "Against measurements on amorphous metals, this method's mean error, and its root-mean-square error in a change, were: density 3% high and 9% (31 cases); Young's modulus 9% low and 17% (58 cases, and 2 with no value). Over amorphous materials of all sorts, they were 1% high and 2% for 50 bond lengths, and 1% high and 13% for 53 coordination numbers. No formation energy or thermal conductivity was compared. Magnetisations were compared almost only for alloys rich in Fe, Co and Ni. The spins start parallel, so a dilute alloy can keep a moment here and really be no ferromagnet, as Co₄₅Y₅₅ did, with 0.12 T. Moduli for which DFT relaxed the atoms under strain, as here, weren't compared with measurements. In those that were, a learned potential proposed how the atoms shift, which relaxes them less fully, and so gives stiffer values. So this record's method is probably further below measured moduli, on average, than that comparison shows.", "properties": {"density": {"bar": "missed, with an error in a change of 9%, against a bar of 5.5% and 80% for predicting no change", "least_change_taken_as_resolved": "10%"}, "Young's modulus": {"bar": "unchecked", "least_change_taken_as_resolved": "22%"}}}, "atoms_in_the_cell": {"Hf": 24, "Ti": 34, "Zr": 42}, "density_g_per_cm3": 7.686, "youngs_modulus_gpa": 59.512, "mean_coordination": 12.06, "mean_bond_length_angstrom": 3.083, "formation_energy_ev_per_atom": 0.143, "bulk_modulus_gpa": 97.168, "shear_modulus_gpa": 21.286, "failures": [], "structure_from_the_learned_potential": {"cubic_cell_side_angstrom": 12.809, "positions_angstrom": {"Hf": [[2.026, 0.059, 4.267], [0.446, 9.683, 4.32], [3.736, 11.707, 11.338], [5.025, 4.21, 3.42], [3.191, 12.475, 1.348], [2.619, 3.218, 4.929], [10.385, 9.511, 5.168], [5.589, 0.877, 0.076], [7.516, 12.712, 2.205], [6.851, 5.543, 1.319], [1.976, 7.004, 4.519], [3.25, 10.099, 3.232], [10.101, 8.819, 8.276], [3.963, 5.761, 6.096], [5.256, 11.322, 5.452], [8.338, 3.763, 6.959], [8.62, 1.135, 12.55], [2.204, 2.373, 2.162], [3.688, 1.941, 10.655], [5.576, 9.222, 10.74], [3.306, 3.547, 7.992], [0.773, 4.986, 6.52], [11.901, 4.818, 10.782], [10.876, 4.125, 5.304]], "Ti": [[1.517, 5.212, 9.357], [8.491, 8.926, 11.373], [4.413, 8.582, 5.319], [4.086, 6.836, 9.741], [5.116, 8.266, 7.785], [7.22, 2.675, 1.755], [5.644, 10.886, 0.657], [4.607, 10.96, 8.299], [6.491, 6.455, 5.423], [0.385, 4.645, 3.297], [6.65, 8.266, 0.551], [1.366, 1.195, 12.31], [1.641, 3.948, 12.034], [10.004, 6.973, 10.562], [9.232, 7.05, 0.43], [9.922, 11.692, 7.468], [12.653, 2.039, 4.247], [11.989, 0.249, 8.871], [0.184, 0.487, 1.941], [0.923, 2.436, 9.719], [1.021, 1.84, 6.839], [5.552, 3.456, 6.112], [2.56, 5.309, 1.743], [4.033, 4.718, 10.707], [6.161, 2.591, 8.606], [12.423, 7.978, 6.623], [6.914, 6.436, 11.268], [7.356, 1.846, 4.552], [12.65, 7.603, 9.415], [9.113, 6.621, 5.966], [5.961, 5.095, 8.381], [7.516, 11.398, 11.701], [10.372, 4.954, 2.516], [4.482, 6.585, 12.64]], "Zr": [[11.275, 1.745, 11.204], [12.717, 10.352, 8.342], [4.718, 7.249, 2.825], [1.657, 6.893, 11.663], [2.465, 9.431, 9.902], [0.856, 10.626, 1.204], [2.138, 12.604, 8.82], [8.879, 1.151, 9.362], [11.297, 2.86, 8.068], [9.412, 4.106, 12.801], [10.171, 11.218, 10.342], [7.414, 9.146, 6.154], [10.922, 5.839, 7.995], [12.198, 3.1, 0.886], [6.298, 9.846, 3.255], [8.418, 7.629, 3.329], [11.166, 8.889, 2.077], [4.365, 3.579, 0.538], [0.569, 11.555, 11.157], [3.411, 9.234, 0.231], [8.081, 4.506, 3.971], [4.879, 1.014, 3.498], [7.562, 10.593, 8.773], [8.813, 4.383, 9.83], [2.214, 7.663, 7.537], [9.994, 1.249, 5.795], [7.098, 0.363, 7.034], [6.006, 0.192, 9.874], [12.425, 12.174, 5.964], [2.427, 10.641, 6.456], [6.584, 3.312, 11.485], [8.349, 11.683, 4.808], [7.707, 7.238, 8.626], [11.804, 8.948, 11.922], [8.742, 10.18, 1.34], [11.699, 6.907, 4.166], [10.971, 11.832, 3.276], [1.309, 7.855, 1.919], [4.116, 0.896, 6.797], [12.096, 6.125, 0.717], [9.958, 1.906, 2.6], [10.987, 12.018, 0.262]]}}, "structure_relaxed_by_dft": {"cubic_cell_side_angstrom": 12.816, "positions_angstrom": {"Hf": [[2.08, 0.066, 4.311], [0.414, 9.655, 4.375], [3.898, 11.718, 11.256], [5.153, 3.995, 3.319], [3.092, 12.443, 1.202], [2.538, 3.276, 4.791], [10.415, 9.382, 5.646], [5.618, 0.94, 0.221], [7.672, 12.782, 2.24], [6.947, 5.69, 1.394], [1.786, 6.901, 4.59], [3.225, 10.122, 3.163], [10.188, 8.865, 8.838], [3.924, 5.727, 5.913], [5.219, 11.296, 5.352], [8.311, 3.735, 6.905], [8.783, 1.235, 12.595], [2.164, 2.381, 1.994], [3.573, 1.95, 10.764], [5.626, 9.25, 10.679], [3.272, 3.5, 7.911], [0.758, 4.879, 6.645], [11.946, 4.867, 10.696], [10.926, 4.085, 5.297]], "Ti": [[1.632, 5.185, 9.431], [8.636, 9.05, 11.365], [4.3, 8.565, 5.25], [4.152, 6.902, 9.828], [5.178, 8.269, 7.744], [7.388, 2.809, 1.74], [5.634, 11.028, 0.812], [4.661, 10.949, 8.241], [6.445, 6.578, 5.464], [0.222, 4.491, 3.132], [6.706, 8.326, 0.389], [1.219, 1.166, 12.285], [1.584, 3.992, 12.153], [9.689, 6.676, 10.874], [9.418, 7.333, 0.725], [9.851, 11.715, 7.548], [12.683, 1.976, 4.29], [12.0, 0.218, 8.876], [0.266, 0.328, 2.024], [0.939, 2.472, 9.729], [1.089, 1.791, 6.761], [5.546, 3.523, 6.06], [2.587, 5.226, 1.935], [4.134, 4.717, 10.704], [6.157, 2.686, 8.527], [12.544, 7.952, 6.739], [6.738, 6.271, 11.205], [7.26, 1.896, 4.513], [0.005, 7.507, 9.487], [9.089, 6.575, 6.008], [5.855, 5.259, 8.25], [7.371, 11.577, 11.753], [10.313, 5.019, 2.54], [4.49, 6.643, 12.713]], "Zr": [[11.22, 1.781, 11.043], [12.595, 10.333, 8.368], [4.611, 7.045, 2.912], [1.706, 6.982, 11.735], [2.574, 9.471, 9.833], [0.876, 10.455, 1.065], [2.201, 12.625, 8.786], [8.809, 1.329, 9.288], [11.413, 2.847, 8.004], [9.4, 4.228, 12.766], [10.016, 11.519, 10.476], [7.391, 9.247, 6.179], [10.946, 5.928, 7.981], [12.079, 2.882, 0.769], [6.231, 9.596, 3.135], [8.507, 7.753, 3.52], [11.239, 9.019, 2.064], [4.397, 3.65, 0.468], [0.642, 11.501, 11.073], [3.553, 9.295, 0.236], [8.068, 4.547, 4.009], [4.848, 0.843, 3.359], [7.513, 10.734, 8.796], [8.768, 4.439, 9.673], [2.324, 7.56, 7.544], [9.905, 1.179, 5.777], [7.108, 0.356, 6.924], [5.97, 0.353, 9.768], [12.397, 12.18, 5.943], [2.36, 10.563, 6.497], [6.661, 3.195, 11.511], [8.411, 11.443, 4.705], [7.729, 7.326, 8.62], [11.652, 8.813, 11.812], [8.731, 10.243, 1.222], [11.577, 6.923, 4.239], [10.971, 11.73, 3.285], [1.404, 7.82, 1.979], [4.158, 0.933, 6.631], [12.134, 6.014, 0.684], [10.029, 1.962, 2.757], [11.089, 12.096, 0.301]]}}, "run_times": ["tight r²SCAN relaxation in our DFT code, 3 runs (100 atoms): 55 to 204 s each on 16 vCPUs (AMD EPYC).", "r²SCAN relaxations in our DFT code at a strain of each sign, 13 runs (100 atoms): 95 to 349 s each on 16 vCPUs (AMD EPYC, Intel Xeon)."]}